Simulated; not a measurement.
{"formula": "KVO(AsO4)", "space_group": "Pna2_1", "property": "magnetic ground state among collinear orders", "method": {"name": "r²SCAN+U (U = 1 eV on V)", "program": "dft", "known_error": "On oxides and halides with a U in our tests, it told rightly whether a magnet has a net moment or is an antiferromagnet in 158 of 184, missed measured ordered moments by 0.3 μB on average, and gave an order to 10 of 11 that really have none. Its competing phases and elements may have used any of our builds. Put on one zero, their energies agreed within 0.13 meV per atom in nine of ten, but about one magnetic run in fifty ended in another state."}, "notes": ["The moments are spins alone, and a site's is that within a sphere whose radius is about 0.4 of its atom's shortest bond.", "A label such as V1 counts that element's sites, in the structure's order.", "A U can give moments to a compound with one d electron that really has none, as it does the metal SrVO₃, and VO₂, whose ions really pair."], "caution": "Some of these results are doubtful; see the notes after them.", "values": {"magnetic_order": "ferromagnetic", "kind_of_order_is_decided_in_this_method": false, "net_moment_μB_per_formula_unit": 1.0, "magnetisation_T": 0.1, "site_moments_μB": {"V1": 0.73, "V2": 0.77, "O7": -0.1, "O8": -0.1}, "list_of_orders": [{"order": "parallel spins", "energy_meV_per_magnetic_atom": 0}, {"order": "spins opposed in none of the V1–V2 pairs at 3.48 Å, none at 3.59 Å, none at 5.67 Å, all at 5.79 Å and all at 5.84 Å", "energy_meV_per_magnetic_atom": 0.0}, {"order": "spins opposed in none of the V1–V2 pairs at 3.48 Å, none at 3.59 Å, all at 5.67 Å, half at 5.79 Å and half at 5.84 Å", "energy_meV_per_magnetic_atom": 0.2}, {"order": "spins opposed in none of the V1–V2 pairs at 3.48 Å, half at 3.59 Å, half at 5.67 Å, half at 5.79 Å and half at 5.84 Å", "energy_meV_per_magnetic_atom": 0.6}, {"order": "spins opposed in all of the V1–V2 pairs at 3.48 Å, all at 3.59 Å, all at 5.67 Å, all at 5.79 Å and all at 5.84 Å", "energy_meV_per_magnetic_atom": 14.5}]}, "structure": {"cell": {"a": 13.059, "b": 6.542, "c": 10.69}, "sites": [["K", "4a", 0.1058, 0.2054, 0], ["K", "4a", 0.1248, 0.774, 0.2558], ["V", "4a", 0.1249, 0.4975, 0.5678], ["V", "4a", 0.2484, 0.7727, 0.8165], ["As", "4a", 0.0017, 0.3242, 0.3065], ["As", "4a", 0.1817, 0.0003, 0.5523], ["O", "4a", 0.0059, 0.5273, 0.677], ["O", "4a", 0.0155, 0.4858, 0.4269], ["O", "4a", 0.0995, 0.8346, 0.8202], ["O", "4a", 0.1059, 0.2007, 0.5874], ["O", "4a", 0.1066, 0.7987, 0.5183], ["O", "4a", 0.107, 0.1757, 0.2874], ["O", "4a", 0.2139, 0.5505, 0.6752], ["O", "4a", 0.2217, 0.4447, 0.4276], ["O", "4a", 0.2358, 0.4514, 0.1709], ["O", "4a", 0.2368, 0.5361, 0.93]], "relaxed_in": "r²SCAN+U (U = 1 eV on V)", "starting_structure": "a measured one from the Crystallography Open Database"}, "ground_state": {"method": "r²SCAN+U", "program": "dft", "energy_above_hull_meV_per_atom": 0}, "notes_on_the_results": {"notes": ["By their coarse meshes of k-points, the list's energies can be several meV off.", "The magnetic order is undecided, since the lowest states are too close to rank with confidence. One of them has opposed spins and no net moment, and the values are for another. The pairs that O bridges at over 140° are V–O–V at 3.48 Å (143°) and 3.59 Å (140°).", "This is the lowest state found from 52 collinear starts. The list's distances and energies, per V, are from rougher runs with fewer k-points, on the structure relaxed from parallel spins. With the full k-points, and relaxed only where that promised a gain, the best other state lies within 0.1 meV per V of it. The gap depends on the order: in r²SCAN+U and on the same k-points, another state, with opposed spins and no net moment, has a gap that is 0.08 eV wider. In the rougher runs, an opposed order at +0.8 meV per V has a gap in r²SCAN+U that is 0.24 eV wider than parallel spins'. The list leaves out further states, from +0.6 up.", "The electrons with a U may settle in several states, and this is the lowest that a search found in this cell."]}}